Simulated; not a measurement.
{"step": "H in the O vacancy → the vacancy + H on a nearby anion, in a cell of charge +1", "site": "a vacancy of O", "place": "1.9 Å into the amorphous Al₂O₃ from interface 1, amorphous HfO₂ under amorphous Al₂O₃", "stack": "amorphous HfO₂ on amorphous Al₂O₃", "series": ["the reactions of one O vacancy (at O228, a vacancy of O) in a stack of amorphous HfO₂ on amorphous Al₂O₃, by the reagent", "the step H in the O vacancy → the vacancy + H on a nearby anion, in a cell of charge +1, at the O vacancy of amorphous Al₂O₃ in a stack of amorphous HfO₂ on amorphous Al₂O₃, by its depth at interface 1, amorphous HfO₂ under amorphous Al₂O₃", "H in the O vacancy → the vacancy + H on a nearby anion, in a cell of charge +1, at the vacancy that O228 leaves in a stack of amorphous HfO₂ on amorphous Al₂O₃, and in stacks made from the same glass, by the share of Zr among Hf and Zr"], "model": "The clean cell has 250 atoms and is 11.0 × 11.0 Å in the plane. It repeats 12 Å of amorphous HfO₂ and 11 Å of amorphous Al₂O₃, with no vacuum. The periodic stack has 12 Å of amorphous HfO₂ and 11 Å of amorphous Al₂O₃, with two abrupt interfaces and no hydrogen. Both glasses were melted and quenched together, with walls to keep their cations from mixing, on the learned potential NEP89, and then annealed on the learned potential PET-MAD, while a restraint kept the layers from polarising along the normal. This one was chosen from 8 that r²SCAN relaxed, by their energies, gaps, built-in fields and odd coordinations. r²SCAN aged it by keeping whichever of 210 local disturbances lowered it, and relaxed its atoms and its period at a fixed area. It is one model of many possible local structures.", "method": "Plane-wave PAW DFT in our DFT code, with waves that fade out about a cutoff of 510 eV and end at 561, the one k-point (¼, ¼, ¼) and 0.01 eV of Gaussian smearing. A model of springs sketched routes for this step, with its possible partners and the sides from which they meet. A learned potential followed those, and proposed 4 routes. The meta-GGA r²SCAN took a single point at each one's top, and relaxed the ends of the lowest 3, with all atoms free in a fixed lattice. It ran a climbing-image nudged elastic band of five inner images on 1 of them. The screened hybrid HSE06 then relaxed that route's ends and band again. The values in the double range-separated hybrid HISS are single points on HSE06's structures. A charge's periodic images are removed by this study's own solution of Komsa and Pasquarello's model for layered dielectrics. A band edge is the bulk's in the same functional, lined up by the potential in its layer. Every functional's start, top and end were solved with a search for lower electronic states. This is one step at one site of one model, and another mechanism can be lower. The energies have no vibrations, tunnelling or temperature.", "known_errors": "Against 10 measured activation energies of H₂'s reaction with dangling bonds and of the H's loss, with zero-point terms, HSE06 was 0.35 eV off on average (16% of their size). That missed our marks, but beat predicting no change between like cases. The others' mean misses were: HISS 0.36 eV (17%), r²SCAN 0.39 eV (18%). At the Si and Ge of a channel, its barriers counted from H₂ in the gas were on average 0.33 eV too low (21%), and its energies to free an H atom 0.48 eV too high (18%). Some of the measured barriers count from H₂ dissolved in the oxide, which could move that first error by 0.1 eV (6%) either way. Those are all in Si, SiGe, SiC or SiO₂, and no other material's, passivant's or step's energy was checked. In 162 cases drawn at random, a wider search from another seed found a top over 0.1 eV lower in r²SCAN for 11, by up to 1.05 eV (65% of its barrier). In 124 cases, VASP's r²SCAN barrier on the same structures differed by 0.01 eV on average (0.9%).", "conventions": "The reaction energy is the end's less the start's. Each is this route's own local minimum, with the reactants or the products side by side, and their lowest form can lie well under it. Atoms keep their numbers in the clean stack, but for added ones and the site's own H, which follow those, and z runs across the layers. Each near atom is given in one periodic image, so a bond may cross the cell's edge. An IAO charge is an atom's charge in our DFT code's intrinsic atomic orbitals. This thin cell's gap is wider than the bulk's, so it can hold a carrier on atoms that it would leave in a thick layer.", "bonds_in_HSE06": {"broken": ["O116–Al123", "O118–Al131", "Al124–H251", "Al140–H251"], "formed": ["O116–H251", "Al124–Al140"]}, "barrier_eV": {"HSE06": 3.33, "HISS": 3.67, "r²SCAN": 3.41}, "reverse_barrier_eV": {"HSE06": 1.11, "HISS": 1.19, "r²SCAN": 0.95}, "reaction_energy_eV": {"HSE06": 2.23, "HISS": 2.48, "r²SCAN": 2.46}, "agreement_of_the_functionals": {"spread_of_the_barrier": "0.34 eV, or 10% of HSE06's barrier", "all_give_the_reaction_energy_one_sign": true}, "paths": {"HSE06": {"distance_along_it_angstrom": [0.0, 0.8, 1.62, 2.57, 3.15, 3.81, 4.46], "uncorrected_energy_eV": [0.0, 0.65, 1.36, 3.27, 2.53, 2.2, 2.17], "lengths_angstrom": {"O116–Al123": [2.01, 2.14, 2.33, 2.64, 2.68, 2.58, 2.64], "O116–H251": [2.54, 2.5, 2.29, 1.29, 0.98, 0.98, 0.97], "O118–Al131": [1.82, 2.24, 3.06, 3.13, 3.13, 3.25, 3.27], "Al124–Al140": [3.15, 3.19, 3.27, 3.04, 2.8, 2.76, 2.74], "Al124–H251": [1.69, 1.74, 1.96, 2.61, 3.05, 3.6, 4.04], "Al140–H251": [1.65, 1.68, 1.8, 1.74, 1.98, 2.22, 2.33]}}, "r²SCAN": {"distance_along_it_angstrom": [0.0, 0.8, 1.6, 2.59, 3.15, 3.88, 4.49], "uncorrected_energy_eV": [0.0, 0.67, 1.38, 3.35, 2.73, 2.43, 2.41], "lengths_angstrom": {"O116–Al123": [2.01, 2.13, 2.3, 2.61, 2.65, 2.56, 2.64], "O116–H251": [2.54, 2.52, 2.29, 1.28, 0.99, 0.98, 0.98], "O118–Al131": [1.82, 2.26, 3.05, 3.13, 3.12, 3.23, 3.25], "Al124–Al140": [3.14, 3.2, 3.28, 3.04, 2.81, 2.75, 2.74], "Al124–H251": [1.69, 1.74, 1.97, 2.68, 3.1, 3.65, 4.05], "Al140–H251": [1.65, 1.67, 1.78, 1.74, 1.98, 2.24, 2.33]}}}, "hydrogen's_vibrations_in_r²SCAN": {"moving_atoms_with_all_others_held": ["H251"], "harmonic_modes_per_cm": {"start": [794, 1013, 2016], "top": ["1344i", 860, 1730], "end": [610, 1133, 3375]}, "zero_point_energy_to_add_eV": {"barrier": {"H": -0.076, "D": -0.054}, "reverse_barrier": {"H": -0.157, "D": -0.111}, "reaction_energy": {"H": 0.08, "D": 0.057}}}, "rates": {"about": "Estimates as (kT/h) exp(−barrier/kT), with any zero-point term above, and with no entropy or tunnelling. They are for atoms that already lie as at that end, so the supply of a reactant isn't in them. A barrier under 0.15 eV has none, nor has a path with no top between its ends, or an end that is held or that lies over a dip. The isotope ratio is from the harmonic partition functions of the modes above. An error of 0.1 eV is a factor of 18 at 125 °C, and of 6 at 400 °C.", "forward at 125 °C": {"log10_per_second": {"HSE06": -28.3, "HISS": -32.6, "r²SCAN": -29.3}, "spread_in_decades": 4.3, "rate_over_that_with_D_for_every_moving_H": 2.0}, "forward at 400 °C": {"log10_per_second": {"HSE06": -11.2, "HISS": -13.8, "r²SCAN": -11.8}, "spread_in_decades": 2.6, "rate_over_that_with_D_for_every_moving_H": 1.7}, "reverse at 125 °C": {"log10_per_second": {"HSE06": 0.9, "HISS": -0.2, "r²SCAN": 2.9}, "spread_in_decades": 3.1, "rate_over_that_with_D_for_every_moving_H": 4.1}, "reverse at 400 °C": {"log10_per_second": {"HSE06": 6.0, "HISS": 5.4, "r²SCAN": 7.2}, "spread_in_decades": 1.8, "rate_over_that_with_D_for_every_moving_H": 2.5}}, "electrons_in_HSE06": {"gap of amorphous HfO₂, eV": 5.55, "start": {"iao_charges": {"H251": -0.27, "Al140": 1.32, "Al124": 1.24, "Al131": 1.24, "O116": -0.9}}, "top": {"iao_charges": {"H251": 0.15, "Al140": 1.21, "Al124": 1.09, "Al131": 1.12, "O116": -0.86}, "localised orbitals over the valence edge of amorphous HfO₂": [{"eV": 1.26, "spin": "both", "filling": 1.0, "largest_shares": {"H251": 0.25, "O116": 0.2, "Al124": 0.1, "Al140": 0.09}}, {"eV": 5.73, "spin": "both", "filling": 0.0, "largest_shares": {"Al140": 0.09, "H251": 0.06, "Al131": 0.06, "Hf27": 0.05}}]}, "end": {"iao_charges": {"H251": 0.38, "Al140": 0.98, "Al124": 1.04, "Al131": 1.09, "O116": -0.77}, "localised orbitals over the valence edge of amorphous HfO₂": [{"eV": 1.28, "spin": "both", "filling": 1.0, "largest_shares": {"Al140": 0.27, "Al124": 0.17, "Al131": 0.14, "O88": 0.06}}]}}, "ends_in_HSE06": {"start": [{"atom": "H251", "bonds_angstrom": {"Al140": 1.649, "Al124": 1.691}, "bond_angles_degrees": [140.8]}, {"atom": "Al140", "bonds_angstrom": {"H251": 1.649, "O116": 1.721, "O78": 1.799, "O63": 1.81}, "bond_angles_degrees": [93.0, 97.8, 98.3, 116.4, 118.7, 133.2]}, {"atom": "Al124", "bonds_angstrom": {"H251": 1.691, "O220": 1.776, "O88": 1.876, "O232": 1.927, "O176": 1.96}}, {"atom": "Al131", "bonds_angstrom": {"O82": 1.721, "O88": 1.744, "O247": 1.771, "O118": 1.817}, "bond_angles_degrees": [92.6, 107.4, 109.8, 110.0, 116.7, 120.2]}, {"atom": "O116", "bonds_angstrom": {"Al140": 1.721, "Al152": 1.829, "Al123": 2.011}, "bond_angles_degrees": [90.4, 111.7, 154.7]}], "end": [{"atom": "H251", "bonds_angstrom": {"O116": 0.973}}, {"atom": "Al140", "bonds_angstrom": {"O116": 1.797, "O78": 1.83, "O63": 1.838, "Al124": 2.743}, "bond_angles_degrees": [92.1, 103.5, 108.0, 108.4, 117.6, 122.9]}, {"atom": "Al124", "bonds_angstrom": {"O220": 1.785, "O88": 1.897, "O176": 1.932, "O232": 1.979, "Al140": 2.743}}, {"atom": "Al131", "bonds_angstrom": {"O82": 1.721, "O88": 1.734, "O247": 1.79}, "bond_angles_degrees": [107.0, 112.3, 117.1]}, {"atom": "O116", "bonds_angstrom": {"H251": 0.973, "Al140": 1.797, "Al152": 1.915}, "bond_angles_degrees": [111.0, 113.3, 117.5]}]}, "near_atoms_in_HSE06_angstrom": {"start": {"H251": [0.85, -0.64, 0.21], "O116": [-1.36, 0.56, 0.61], "Al140": [-0.37, -0.66, 1.33], "Al131": [1.16, -0.19, -2.76], "O247": [0.4, 1.17, -1.92], "O191": [0.95, 1.94, 0.89], "Al124": [2.53, -0.74, 0.11], "Al152": [-0.91, 2.23, 1.19], "Al134": [1.66, 2.02, -0.85], "O88": [2.39, -0.9, -1.75], "O78": [-0.54, -2.44, 1.51], "O63": [0.05, -0.42, 3.07], "O176": [2.6, -0.11, 1.97], "O221": [-2.58, 0.64, -1.81], "O232": [3.25, 1.0, -0.28], "O244": [0.63, -3.21, -1.13], "Al123": [-3.06, 1.28, -0.19], "O100": [-2.28, 2.87, 0.18], "O119": [-1.47, 2.03, 2.85], "O220": [2.78, -2.47, 0.46], "O188": [-3.81, 0.5, 1.26], "Al128": [1.84, -0.66, 3.52], "Al165": [-0.31, -2.87, 3.3], "O118": [2.33, 0.11, -4.12]}, "top, those over 0.1 Å from the start": {"H251": [0.0, 0.0, 0.0], "O116": [-1.06, 0.39, 0.62], "Al140": [-0.25, -0.88, 1.48], "Al131": [0.67, -0.54, -1.84], "O247": [0.3, 1.19, -1.79], "O78": [-0.49, -2.64, 1.67], "O63": [0.09, -0.48, 3.16], "Al123": [-3.32, 1.39, -0.3], "O119": [-1.52, 1.9, 2.81], "O188": [-3.66, 0.5, 1.23], "Al165": [-0.23, -3.01, 3.47], "O118": [2.53, 0.17, -4.26]}, "end, those over 0.1 Å from the start": {"H251": [-1.38, 0.27, -0.27], "O116": [-1.21, 0.38, 0.68], "Al140": [-0.03, -0.83, 1.27], "Al131": [0.66, -0.63, -1.71], "O247": [0.24, 1.11, -1.69], "O78": [-0.47, -2.57, 1.6], "O221": [-2.62, 0.66, -1.66], "Al123": [-3.44, 1.44, -0.26], "O119": [-1.51, 1.92, 2.82], "Al165": [-0.24, -2.95, 3.39], "O118": [2.54, 0.16, -4.27]}}, "run_times": ["r²SCAN relaxation in our DFT code (250 atoms): 68 s on 16 vCPUs (AMD EPYC).", "r²SCAN single point with a search for lower states in our DFT code, 4 runs (250 atoms): 233 to 1,018 s each on 16 vCPUs (AMD EPYC, Intel Xeon).", "sketches of the reaction's routes from a model of springs: 4 s on 2 vCPUs (Intel Xeon).", "searches for saddles and their ends with a learned potential, and not DFT (250 atoms): 33 s on one shared H100.", "r²SCAN single point in our DFT code, 4 runs (250 atoms): 44 to 109 s each on 16 vCPUs (AMD EPYC, Intel Xeon).", "r²SCAN relaxation of a reaction's end in our DFT code, 6 runs (250 atoms): 114 to 342 s each on 16 vCPUs (AMD EPYC, Intel Xeon).", "r²SCAN elastic band in our DFT code (250 atoms): 3,575 s on 16 vCPUs (Intel Xeon).", "HSE06 relaxation in our DFT code (250 atoms): 497 s on 16 vCPUs (AMD EPYC).", "HSE06 single point with a search for lower states in our DFT code (250 atoms): 50 s on one H200.", "HSE06 relaxation of a reaction's end in our DFT code, 2 runs (250 atoms): 840 to 1,754 s each on 16 vCPUs (AMD EPYC, Intel Xeon).", "HSE06 elastic band in our DFT code (250 atoms): 5,682 s on 32 vCPUs (AMD EPYC 9755).", "HSE06 single point with a search for lower states in our DFT code, 2 runs (250 atoms): 1,613 to 1,934 s each on 32 vCPUs (Intel Xeon).", "HSE06 single point with a search for lower states in our DFT code (250 atoms): 50 s on one H100.", "HISS single point with a search for lower states in our DFT code, 3 runs (250 atoms): 1,327 to 3,688 s each on 32 vCPUs (AMD EPYC, Intel Xeon).", "HISS single point with a search for lower states in our DFT code (250 atoms): 88 s on one H200.", "r²SCAN displacements of hydrogen in our DFT code, 3 runs (250 atoms): 176 to 438 s each on 16 vCPUs (AMD EPYC, Intel Xeon)."]}